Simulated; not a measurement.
{"material": "Fd-3m MgAl₂O₄(110) on Im-3m Nb(110)", "what": "A dielectric film's permittivity, and the inverse capacitance of its ideal interface, calculated in r²SCAN+rVV10", "check_against_measurements": "The interface capacitance from this method failed its check against measurements, so it is only an ideal, abrupt interface's and shouldn't be taken for a real device's. On six measured capacitors it did worse than guessing, being about 60 m²/F too low for two of amorphous Al₂O₃, for which sapphire stood in, and from 7 too low to 9 too high for the others. The permittivities were far better than guessing, but also missed the bars that were set beforehand: the static one through a few crystals with soft modes, and the electronic one narrowly.", "cell": {"method": "Both lattices are from r²SCAN+rVV10 in VASP, and the electrode is strained to fit the film. This is the pair's smallest fit, whose faces needn't be those that would grow. The learned potential PET-MAD, with D3's dispersion, relaxed 32 placings and chose the endings and how the two lie. r²SCAN+rVV10 in our DFT code then relaxed the stack to 0.01 eV/Å, within any symmetry that it nearly had, and with the electrode's last 3 Å held where that potential left it. The DFT runs have no spin. It wasn't searched for unstable modes, and nothing tests whether the two would react.", "film": {"bulk_lattice_lengths_A": [8.062, 8.062, 8.062], "atoms": 112, "thickness_between_outer_atoms_A": 22.8, "plane_at_the_interface_before_relaxing": "2 O and 1 Al"}, "electrode": {"bulk_lattice_lengths_A": [3.294, 3.294, 3.294], "atoms": 30, "thickness_between_outer_atoms_A": 9.7, "plane_at_the_interface_before_relaxing": "6 Nb", "strain_in_the_plane": "−0.1% and −0.1%"}, "shortest_distance_across": "2.20 Å, from the electrode's Nb to the film's O"}, "definitions": "The permittivity is along the film's normal. For a film of thickness t, 1/C per area is t/(ε ε₀) plus this one interface's inverse capacitance, and a capacitor's other interface adds its own. t counts from where the film would begin if all its atoms had the density of its middle, and each Å by which that plane is moved into the film adds 11.29/ε m²/F. A negative value only means that the film acts thinner than t. The added oxide thickness is the same quantity in Å of SiO₂. The electrode's imperfect screening is included. A small part of that, the Fermi level's rise within its bands, was worked out from its levels outside the program. Here t counts from 0.94 Å above the electrode's highest atom. Our DFT code's own output counts t from the input's dielectric_boundary, midway between the two sides, and lacks that small part, so it prints another value.", "with_relaxed_ions": {"method": "r²SCAN+rVV10, on 5×3 k-points with 0.15 eV of Gaussian smearing. A charged sheet over the film draws in 3×10¹² holes per cm², and the values come from a straight line through the potential's change in the film. The ions relax in its field, at 0 K, with the film free along its normal and in shear but clamped in its plane. Constant forces cancel those that the first relaxation left. Electrons were tried first, with frozen ions, and gave no value.", "program": "Our DFT code (PAW, 500 eV)", "known_error": "The permittivity was a median of 4% from measurements at room temperature, on 39 crystals, but four of the five measured above 30 came out 18 to 110% too high. The inverse capacitance failed its check, and in trials on about 40 stacks a thicker film, a tighter relaxation or an electrode's finer k-mesh moved it by up to 0.8 m²/F, but for one that then fell into another structure.", "warnings": ["Some of these results are doubtful; see the notes after them."], "errors_from_the_lines_bend_and_any_leak_alone": {"permittivity": 0.09, "inverse_capacitance_m2_per_F": 0.2}, "static_permittivity": 7.92, "inverse_interface_capacitance_m2_per_F": -2.6, "added_oxide_thickness_A": -0.9, "notes_on_the_results": {"warnings": ["The gate stack's results may be inaccurate because the permittivity varies by 1.2% near the middle of the film. Use a thicker film of one material."]}}, "with_frozen_ions": {"method": "r²SCAN+rVV10, on 5×3 k-points with 0.15 eV of Gaussian smearing. A charged sheet over the film draws in 3×10¹² holes per cm², and the values come from a straight line through the potential's change in the film. The ions are frozen. Electrons were tried first, with frozen ions, and gave no value.", "program": "Our DFT code (PAW, 500 eV)", "known_error": "The permittivity was 5% too high on average, against 36 measured crystals. This inverse capacitance wasn't compared with measurements. A k-mesh twice as fine moved it by up to 0.3 m²/F on ten electrodes. VASP repeated it within 0.5 on five of the six stacks that had a value in both codes.", "errors_from_the_lines_bend_and_any_leak_alone": {"permittivity": 0.006, "inverse_capacitance_m2_per_F": 0.1}, "electronic_permittivity": 2.94, "inverse_interface_capacitance_m2_per_F": -1.6, "added_oxide_thickness_A": -0.6}, "bulk_crystal": {"method": "The dielectric response of the film's bulk crystal in r²SCAN+rVV10, along the film's normal, at 0 K and in a fixed cell", "program": "our DFT code", "known_error": "Against measurements, the electronic value was 5% too high on average (41 crystals). The static one was a median of 5% off (43), but up to 60% too high where a mode is soft, and over three times too high in rutile.", "pressure_at_this_lattice_GPa": 0.7, "static_permittivity": 7.88, "electronic_permittivity": 2.94}, "structure": {"about": "As relaxed above. The first 112 atoms are the film's.", "cell_in_the_plane_A": [[5.7, 0.0], [0.0, 8.062]], "symbols": "O Al O Mg Mg Al Al O O O O O O Al Al O O Mg Mg Al Al O O O O O O Al Al O O Mg Mg Al Al O O O O O O Al Al O O Mg Mg Al Al O O O O O O Al Al O O Mg Mg Al Al O O O O O O Al Al O O Mg Mg Al Al O O O O O O Al Al O O Mg Mg Al Al O O O O O O Al Al O O Mg Mg Al Al O O O O O Al O Nb Nb Nb Nb Nb Nb Nb Nb Nb Nb Nb Nb Nb Nb Nb Nb Nb Nb Nb Nb Nb Nb Nb Nb Nb Nb Nb Nb Nb Nb", "positions_A": "0.79 0.48 39.48; 0.10 7.00 39.13; 0.03 5.20 39.26; 0.05 1.92 38.29; 2.57 0.06 38.23; 4.37 4.89 37.99; 1.26 4.88 37.85; 1.30 6.74 37.79; 1.48 3.14 37.97; 4.28 6.96 38.19; 4.20 3.11 38.07; 5.58 5.14 36.65; 2.86 4.90 36.93; 2.86 2.93 36.80; -0.04 7.03 36.49; -0.04 0.84 36.53; 2.80 1.05 36.56; 2.80 6.01 35.28; 5.64 3.92 35.15; 1.38 1.00 35.24; 4.22 0.99 35.26; 4.05 2.87 35.25; 4.36 7.14 35.19; 1.55 2.89 35.23; 1.23 7.14 35.14; 2.80 1.09 33.98; -0.06 0.89 33.96; 5.65 7.05 33.75; 2.79 3.00 33.83; 2.80 4.91 33.67; -0.06 5.13 33.63; -0.06 1.99 32.36; 2.79 -0.02 32.39; 4.22 5.01 32.37; 1.37 5.01 32.37; 1.21 6.92 32.34; 1.52 3.11 32.38; 4.37 6.93 32.35; 4.07 3.11 32.39; 5.64 5.12 31.09; 2.79 4.90 31.11; 2.79 2.99 30.96; 5.64 7.02 30.92; -0.06 0.87 30.78; 2.79 1.09 30.79; 2.79 6.02 29.52; 5.64 4.01 29.51; 1.37 0.98 29.51; 4.22 0.98 29.51; 4.06 2.89 29.52; 4.37 7.14 29.50; 1.52 2.89 29.52; 1.22 7.14 29.50; 2.79 1.09 28.25; 5.64 0.88 28.24; -0.06 7.03 28.07; 2.79 3.00 28.10; 2.79 4.91 27.94; 5.64 5.12 27.93; 5.64 1.99 26.65; 2.79 -0.03 26.67; 4.22 5.01 26.66; 1.37 5.01 26.66; 1.21 6.92 26.65; 1.52 3.11 26.67; 4.37 6.92 26.65; 4.07 3.11 26.67; -0.06 5.12 25.38; 2.79 4.90 25.39; 2.79 2.99 25.25; -0.06 7.02 25.21; 5.65 0.87 25.07; 2.80 1.08 25.08; 2.80 6.02 23.81; -0.05 4.02 23.78; 1.37 0.98 23.80; 4.22 0.98 23.80; 4.07 2.89 23.83; 4.38 7.14 23.78; 1.52 2.89 23.83; 1.21 7.14 23.78; 2.80 1.10 22.54; -0.05 0.88 22.51; -0.05 7.04 22.33; 2.80 3.02 22.43; 2.80 4.92 22.23; -0.05 5.13 22.19; 5.65 1.99 20.92; 2.80 8.01 20.99; 4.23 5.02 20.93; 1.36 5.02 20.93; 1.21 6.92 20.90; 1.52 3.10 21.02; 4.38 6.91 20.89; 4.08 3.10 21.02; 5.64 5.10 19.60; 2.80 4.88 19.71; 2.81 2.96 19.66; 5.65 6.99 19.38; 5.65 0.88 19.31; 2.82 1.06 19.41; 2.84 6.13 18.24; -0.05 4.01 17.89; 1.41 0.94 18.17; 4.22 0.98 18.08; 4.06 2.89 18.25; 4.39 7.23 17.99; 1.52 2.88 18.27; 1.26 7.18 18.06; 2.70 1.03 16.82; 2.77 3.26 17.01; 3.01 5.05 16.66; 5.54 7.18 6.00; 4.59 0.47 8.23; 5.53 7.20 10.63; 4.59 0.45 12.95; 5.57 7.22 15.73; 0.79 1.81 6.00; 5.54 3.15 8.23; 0.78 1.79 10.57; 5.52 3.15 12.83; 0.77 1.85 15.23; 1.74 4.50 6.00; 0.79 5.84 8.23; 1.73 4.49 10.54; 0.74 5.89 12.93; 1.55 4.57 15.04; 2.69 7.18 6.00; 1.74 0.47 8.23; 2.68 7.19 10.62; 1.71 0.46 12.97; 2.62 7.22 15.29; 3.64 1.81 6.00; 2.69 3.15 8.23; 3.64 1.82 10.55; 2.67 3.17 12.80; 3.73 1.79 15.03; 4.59 4.50 6.00; 3.64 5.84 8.23; 4.58 4.52 10.54; 3.61 5.88 12.92; 4.47 4.52 15.09"}, "run_times": ["structure search with the learned potential PET-MAD and D3 (142 atoms): 423 s on 16 vCPUs (AMD EPYC).", "r²SCAN+rVV10 relaxation of the stack in our DFT code (142 atoms): 850 s on 16 vCPUs (AMD EPYC).", "r²SCAN+rVV10 gating of the stack with frozen ions in our DFT code, 2 runs (142 atoms): 591 to 651 s each on 16 vCPUs (AMD EPYC).", "r²SCAN+rVV10 gating of the stack with relaxed ions in our DFT code (142 atoms): 1,664 s on 32 vCPUs (AMD EPYC).", "r²SCAN+rVV10 dielectric response of the bulk crystal in our DFT code (14 atoms): 46 s on 16 vCPUs (AMD EPYC)."]}